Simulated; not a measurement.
{"formula": "(NH4)2MgF4", "space_group": "P2_1/c", "property": "effective masses", "method": {"name": "r²SCAN+rVV10 without spin–orbit coupling or phonons, as the bare bands' conductivity masses, averaged over each edge's carriers at 300 K", "program": "The DFT code and BoltzTraP2 26.3.1", "known_error": "We have no test on bands as narrow as its holes', whose masses depend strongly on the functional, and whose real carriers often hop as small polarons, while in our tests the electrons' masses of 12 semiconductors were 8% off HSE06's."}, "notes": ["The layers lie in the bc plane.", "A carrier's mass is the harmonic mean over directions.", "The distance to the next band is the least at one k-point, among the states within 0.1 eV of the edge.", "Values are capped at 50 mₑ. A heavier mass is only rough, and the interpolation's noise can make it far too light.", "The remaining notes are on the crystal's structure and ground state.", "The gap in r²SCAN+rVV10 is typically 20 to 30% too narrow, by our tests."], "structure": {"cell": {"a": 7.24, "b": 5.687, "c": 5.641, "beta": 108.67}, "sites": [["N", "4e", 0.3133, 0.5033, 0.1311], ["H", "4e", 0.2102, 0.0921, 0.6809], ["H", "4e", 0.288, 0.6809, 0.1446], ["H", "4e", 0.2977, 0.0291, 0.4461], ["H", "4e", 0.453, 0.0331, 0.7434], ["Mg", "2a", 0, 0, 0], ["F", "4e", 0.0154, 0.2335, 0.7397], ["F", "4e", 0.289, 0.5188, 0.6307]], "relaxed_in": "r²SCAN+rVV10", "starting_structure": "a calculated one from the Materials Project"}, "values": {"electron_mass_mₑ": 0.56, "electron_masses_by_direction_mₑ": {"along b": 0.54, "at 15° from c": 0.55, "at 15° from the normal to the bc plane": 0.59}, "electron_mass_within_layers_mₑ": 0.54, "electron_density_of_states_mass_mₑ": 0.55, "effective_density_of_conduction_states_at_300_K_per_cm3": 1e+19, "conduction_bottom_at": "Γ", "distance_to_the_next_conduction_band_eV": 2.72, "hole_mass_mₑ": 3.8, "hole_masses_by_direction_mₑ": {"along c": 2.4, "along b": 2.7, "normal to the bc plane": "over 50"}, "hole_mass_within_layers_mₑ": 2.5, "hole_density_of_states_mass_mₑ": 5.9, "effective_density_of_valence_states_at_300_K_per_cm3": 3.6e+20, "valence_top_at": "Γ", "distance_to_the_next_valence_band_eV": 0.18}, "ground_state": {"method": "r²SCAN+rVV10", "program": "dft", "energy_above_hull_meV_per_atom": 0, "magnetic_order": "none"}, "notes_on_the_results": {"notes": ["Holes, whose edge lies at Γ: 2.41 mₑ along c, 2.67 along b and 2000 normal to the bc plane, with a harmonic mean of 3.79. Within the layers the mass runs from 2.41 mₑ along c to 2.67 along b, with a harmonic mean of 2.53. Their density-of-states mass, with all bands and valleys, is 5.88 mₑ. At the edge's own wavevector, the next band lies 0.30 eV lower. Among the states within 0.1 eV of the edge, that vertical distance falls to about 0.18 eV.", "The remaining notes are on the crystal's structure and ground state.", "The crystal's relaxation began in space group P2_1/c with 60 atoms in the primitive cell, and ended within 0.03 Å of a smaller cell in that group."]}, "run_times": {"this_property": ["r²SCAN+rVV10 single point with band energies, 5 runs (30 atoms, 48 k-points): from 11 s (bands at 78 k-points) to 17 s (bands at 320 k-points) on 16 vCPUs (AMD EPYC), summing to 68 s.", "r²SCAN+rVV10 single point with band energies (30 atoms, 48 k-points, bands at 1 k-point): 12 s on 4 vCPUs (AMD EPYC).", "BoltzTraP2, band interpolation and Boltzmann transport (30 atoms, 7 bands, 454 irreducible k-points): 9 s on 4 vCPUs (Intel Xeon).", "Together these used 20 vCPU-minutes."]}}